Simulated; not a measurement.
{"formula": "NaYbP2S6", "space_group": "P-1", "property": "relaxed structure and ground state", "method": {"name": "RPBE", "program": "dft", "in_general": "The crystal is relaxed with density functional theory in a plane-wave PAW code, using RPBE, a GGA functional, with spin. DFT starts from a learned potential's guess (PET-MAD or PET-OMat) where that lies near the starting structure, and from the starting structure too where the guess goes far. A few collinear magnetic orders are tried wherever a moment survives, and the relaxation keeps the starting symmetry unless such an order lowers it. All this is at 0 K, for perfectly ordered crystals, without zero-point energy, spin–orbit coupling, a Hubbard U or long-range dispersion forces.", "caveats": ["The ground state's runs didn't search the filling of the open d or f shell, so a state of lower energy, perhaps with a gap, may have been missed."]}, "notes": ["Yb's 4f electrons are in the valence. Functionals often place such levels poorly, and we haven't tested RPBE on them."], "caution": "Some of these results are doubtful; see the notes after them.", "structure": {"cell": {"a": 7.203, "b": 7.494, "c": 9.544, "alpha": 85, "beta": 87.18, "gamma": 87.68}, "sites": [["Na", "2i", 0.0265, 0.1147, 0.1992], ["Yb", "2i", 0.4813, 0.6197, 0.2464], ["P", "2i", 0.1498, 0.5365, 0.5234], ["P", "2i", 0.4369, 0.8964, 0.9385], ["S", "2i", 0.1539, 0.5365, 0.7373], ["S", "2i", 0.2136, 0.8046, 0.0624], ["S", "2i", 0.1973, 0.7793, 0.4184], ["S", "2i", 0.3278, 0.3446, 0.4484], ["S", "2i", 0.3647, 0.3084, 0.0632], ["S", "2i", 0.3697, 0.0265, 0.7511]], "relaxed_in": "RPBE", "starting_structure": "a measured one from the Crystallography Open Database", "before_relaxation": {"space_group": "P-1", "cell": {"a": 6.824, "b": 7.037, "c": 9.107, "alpha": 87.17, "beta": 87.62, "gamma": 88.3}, "sites": [["Na", "2i", 0.0317, 0.1023, 0.2323], ["Yb", "2i", 0.4727, 0.6186, 0.2441], ["P", "2i", 0.15, 0.536, 0.5269], ["P", "2i", 0.4341, 0.8913, 0.9355], ["S", "2i", 0.153, 0.5268, 0.7489], ["S", "2i", 0.2023, 0.7959, 0.059], ["S", "2i", 0.2029, 0.7916, 0.4293], ["S", "2i", 0.3329, 0.3335, 0.4425], ["S", "2i", 0.3536, 0.3193, 0.0595], ["S", "2i", 0.3762, 0.0191, 0.7402]]}}, "values": {"volume_Å3_per_atom": 25.61, "density_g_per_cm3": 2.92, "formation_energy_eV_per_atom": -0.746, "band_gap_eV": 0.0, "magnetic_order": "ferromagnetic", "net_spin_moment_μB_per_formula_unit": 0.99, "largest_atomic_spin_moment_μB": 0.5}, "measured": ["Measured at an unlisted temperature: a = 6.824 Å, b = 7.037 Å, c = 9.107 Å, α = 87.17°, β = 87.62° and γ = 88.30° (Goh et al., Journal of Solid State Chemistry 160, 195, 2001; COD 1526108). The relaxed volume is 17.4% larger. In the measured cell, the relaxed fractional coordinates put the farthest atom 0.31 Å from its measured place."], "notes_on_the_results": {"notes": ["Relaxed NaYbP₂S₆: space group P-1, 20 atoms in the primitive cell, 25.61 Å³ per atom, 2.92 g/cm³", "Neighbours: Na has 6 S at 2.97 to 3.36 Å [1 more S at 3.85 Å]. Yb has 8 S at 2.84 to 3.32 Å. P1 and P2 have 3 S at 2.03 to 2.05 Å and 1 P at 2.27 to 2.32 Å. S1 and S6 have 1 P at 2.03 to 2.04 Å, 1 Yb at 2.84 to 2.90 Å and 1 Na at 2.97 to 3.08 Å. S2 has 1 P at 2.05 Å, 1 Yb at 2.90 Å and 2 Na at 3.00 and 3.11 Å. S3 has 1 P at 2.03 Å, 1 Yb at 2.85 Å and 1 Na at 3.36 Å. S4 has 1 P at 2.04 Å and 2 Yb at 2.91 and 3.32 Å. S5 has 1 P at 2.05 Å, 1 Na at 3.06 Å and 2 Yb at 3.11 and 3.20 Å. The shortest Yb–P distance is 3.47 Å and Na–P 3.65 Å.", "DFT ends in this structure from a learned potential's guess. From the starting structure it ends in a similar one, which isn't clearly lower.", "Formation energy: −0.746 eV per atom, from bcc Na (space group Im-3m), fcc Yb (space group Fm-3m), black P (space group Cmce; measured enthalpies usually start from red P or else from white P, which lies higher) and orthorhombic S₈ (space group Fddd).", "Magnetism: undecided, since the lowest states are too close to rank with confidence. One has opposed spins and no net moment, and the results here are for another, which is ferromagnetic, with a net moment of 0.99 μB per formula unit (μ₀M = 0.045 T). The moments within atomic spheres, whose radii are about 0.4 of each atom's shortest bond and so grow with it, are Yb 0.50, S1 0.04, S2 0.03, S3 0.08, S4 0.04, S6 0.03 μB.", "This is the lowest state found from 18 collinear starts. On the structure relaxed from parallel spins, rougher runs with fewer k-points give the states these energies in meV per Yb, by the share of Yb–Yb pairs that are opposed: parallel, 0; none at 5.03 Å, all at 5.17 Å, none at 7.07 Å and none at 7.20 Å, +2.1; none at 5.03 Å, none at 5.17 Å, none at 7.07 Å and all at 7.20 Å, +3.8; none at 5.03 Å, all at 5.17 Å, none at 7.07 Å and all at 7.20 Å, +4.2; all at 5.03 Å, none at 5.17 Å, none at 7.07 Å and all at 7.20 Å, +6.9. With the full k-points, and relaxed only where that promised a gain, the best other state lies 2.0 meV per Yb higher. The list leaves out further states, from +6.1 up.", "Band gap (RPBE): none, so it is a metal. The density of states at the Fermi level, averaged over about 0.1 eV, is 0.98 per eV per atom. Its spin polarisation is 86%, in favour of the minority spin. It is on the verge of being a half-metal, and isn't counted as one: the majority spin has a gap of 2.93 eV, with the Fermi level within 0.05 eV of its lower edge."]}, "run_times": {"this_calculation": ["RPBE single point, 2 runs (20 atoms, 24 k-points, spin-polarised): 89 to 96 s each on 4 vCPUs (Intel Xeon).", "RPBE single point, 57 runs: from 10 s (20 atoms, 72 k-points, light settings) to 6.7 min (40 atoms, 36 k-points, spin-polarised, light settings) on 16 vCPUs, summing to 90 min.", "RPBE relaxation, 4 runs (20 atoms, spin-polarised): from 28 s (32 k-points, 2 steps) to 10 min (90 k-points, 12 steps) on 16 vCPUs, summing to 14 min.", "RPBE single point with band energies, 2 runs (20 atoms, 192 k-points, spin-polarised): 3.0 min (bands at 250 k-points) and 4.0 min (bands at 7 k-points) on 16 vCPUs.", "Together these used 30 vCPU-hours."]}}